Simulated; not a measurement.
{"material": "amorphous Hf₆₆Ta₂₁Si₁₃ oxide", "family": "amorphous high-κ oxides", "design": {"base": "Hf", "second": "Si", "second_percent": 13, "third": "Ta", "third_percent": 21, "fourth": null, "fourth_percent": 0, "nitrogen": 0}, "nominal_atomic_percent": {"Hf": 21.26, "O": 67.79, "Si": 4.19, "Ta": 6.76}, "method": "The learned potential PET-MAD-S 1.6 cooled 6 melts of about 99 atoms (starting temperature 4100 to 4500 K) at 91 to 98 K/ps, with its pressure corrected to DFT's, to 45% of their starting temperature, and then to 300 K in a few ps. r²SCAN+rVV10 then relaxed each glass's atoms and volume at 0 K. Springs kept the hot anions from pairing. So fast a quench leaves more disorder than a real glass has, and the composition may really crystallise or unmix. VASP then calculated the cells in r²SCAN+rVV10 at one k-point, without spin. A cell counts as relaxed if no force is over 0.15 eV/Å. A learned potential proposes how the ions follow a strain or a field, and directions in which it slides are pinned. That can leave one cell's modulus a fifth too high. The moduli are Voigt's averages, an upper bound. Neighbours are counted within 1.32 times the cation's usual distance to its three nearest anions, and their means are over the cations. The mean bond length averages each kind of bond's median. The formation energy is from the elements' crystals and molecules, whose runs had their own cutoff and k-meshes, with no correction. The electrons' responses are plain r²SCAN's. The spectrum is of independent electrons on a finer mesh, with the empty bands raised by HSE06's shift. Tauc's line is fitted where α is 30,000 to 200,000 per cm, and no gap is given where it ends well below the cells' lowest transitions. The index is at 633 nm, from ε∞ in a finite field, with that spectrum's dispersion.", "check_against_measurements": {"summary": "Against measurements on dense films and bulk glasses of oxides and oxynitrides, this method's mean error, and its root-mean-square error in a change, were: density 1% low and 5% (45 cases); Young's modulus 18% low and 21% (29 cases); index 1% high and 3% (34 cases); dielectric constant κ 3% low and 37% (76 cases); Tauc gap 13% low and 23% (31 cases, and 1 with no value). Over amorphous materials of all sorts, they were 1% high and 2% for 50 bond lengths, and 1% high and 13% for 53 coordination numbers. No formation energy or thermal conductivity was compared.", "properties": {"density": {"bar": "met", "least_change_taken_as_resolved": "12%"}, "Young's modulus": {"bar": "missed, with an error in a change of 21% (23% among films), against a bar of 11% and 64% for predicting no change", "least_change_taken_as_resolved": "26%"}, "refractive index": {"bar": "missed, with an error in a change of 4.1% among films, against a bar of 3.5% and 19% for predicting no change", "least_change_taken_as_resolved": "7%"}, "dielectric constant κ": {"bar": "missed, with an error in a change of 37% (45% among films), against a bar of 15% and 90% for predicting no change", "least_change_taken_as_resolved": "57%"}, "Tauc gap": {"bar": "missed, with an error in a change of 23%, against a bar of 9% and 39% for predicting no change", "least_change_taken_as_resolved": "26%"}, "mean bond length": {"bar": "missed, with an error in a change of 2.7% among films, against a bar of 2% and 22% for predicting no change", "least_change_taken_as_resolved": "4%"}, "mean coordination number": {"bar": "missed, with an error in a change of 13% (15% among films), against a bar of 10% and 69% for predicting no change", "least_change_taken_as_resolved": "17%"}}}, "density_g_per_cm3": {"mean": 7.976, "standard_error": 0.134, "cells": 6}, "youngs_modulus_gpa": {"mean": 117.46, "standard_error": 6.349, "cells": 5}, "refractive_index": {"mean": 2.007, "standard_error": 0.021, "cells": 4}, "static_dielectric_constant": {"mean": 15.944, "standard_error": 1.337, "cells": 4}, "tauc_gap_ev": {"mean": 5.113, "standard_error": 0.064, "cells": 4}, "mean_coordination": {"mean": 5.859, "standard_error": 0.037, "cells": 6}, "mean_bond_length_angstrom": {"mean": 2.037, "standard_error": 0.003, "cells": 6}, "formation_energy_ev_per_atom": {"mean": -3.444, "standard_error": 0.011, "cells": 6}, "reuss_lower_bound_on_youngs_modulus_gpa": 98.323, "neighbours": {"Hf": {"O": {"number": 6.252, "median_distance_angstrom": 2.104}}, "O": {"Hf": {"number": 1.965, "median_distance_angstrom": 2.104}, "Si": {"number": 0.248, "median_distance_angstrom": 1.631}, "Ta": {"number": 0.572, "median_distance_angstrom": 1.984}}, "Si": {"O": {"number": 4.0, "median_distance_angstrom": 1.631}}, "Ta": {"O": {"number": 5.775, "median_distance_angstrom": 1.984}}}, "spectrum": {"note": "Near and below the gap it includes the defect states that so fast a quench leaves.", "photon_energy_ev": [4.1, 4.6, 5.1, 5.6, 6.1, 6.6, 7.1, 7.6, 8.1], "epsilon_2": [0.0, 0.0, 0.03, 0.318, 1.132, 2.294, 3.289, 4.159, 4.591]}, "notes_on_the_results": {"remarks": ["Cell 6 gave no elastic constants. They came out unstable, which this method's noise can cause.", "HSE06's highest filled and lowest empty levels at Γ, which may be a defect's, lie 5.14, 4.98, 4.79, 5.12 eV apart in the cells. It puts the six levels on each side of the gap 1.10 eV further apart, on average, than r²SCAN does.", "Tauc's line is fitted to the cells' mean r²SCAN spectrum of independent electrons, raised by that much, where α is 30,000 to 200,000 cm⁻¹. α first reaches 10,000 cm⁻¹ at 5.30 eV and 100,000 cm⁻¹ at 5.95 eV.", "The cells' own indices are 1.981, 2.042, 1.961, 2.044, and those cells' mean density is 8.000 g/cm³."]}, "run_times": ["melt and quench on the learned potential PET-MAD-S 1.6 (with VASP's single points, to correct its pressure), 6 runs (96 to 103 atoms): 4,534 to 7,980 s each on 4 vCPUs (AMD EPYC).", "r²SCAN+rVV10 relaxation in VASP, 6 runs (96 to 103 atoms): 300 to 1,024 s each on 16 vCPUs (AMD EPYC, Intel Xeon).", "r²SCAN response to a field in VASP, 4 runs (96 to 103 atoms): 940 to 1,928 s each on 16 vCPUs (AMD EPYC, Intel Xeon).", "r²SCAN+rVV10 force constants in VASP, 4 runs (96 to 103 atoms): 674 to 1,327 s each on 16 vCPUs (AMD EPYC).", "r²SCAN+rVV10 elastic constants in VASP, 5 runs (96 to 103 atoms): 834 to 1,449 s each on 16 vCPUs (AMD EPYC).", "HSE06 levels in VASP, 4 runs (96 to 103 atoms): 261 to 306 s each on 16 vCPUs (AMD EPYC).", "r²SCAN optical spectrum in VASP, 4 runs (96 to 103 atoms): 437 to 767 s each on 16 vCPUs (AMD EPYC, Intel Xeon).", "r²SCAN response to a field in VASP (again, by damped steps, as the Born charges had missed their sum rule) (99 atoms): 1,684 s on 16 vCPUs (Intel Xeon).", "r²SCAN+rVV10 elastic constants in VASP, with no result: 1,272 s on 16 vCPUs (AMD EPYC)."]}